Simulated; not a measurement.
{"step": "Pt(CH3C(O)CHC(CH2)O)(acac)* → Pt(acac)* + CH3C(O)CHC(CH2)O*", "abbreviations": {"acac": "acetylacetonate, C5H7O2"}, "face": "PtSi(011)", "about": "Part of a network of reactions for the thermal atomic layer deposition of PtSi on itself. The slab was cut from the crystal at rev-vdW-DF2's lattice (a = 5.657, b = 3.626, c = 5.967 Å), and is 8.2 Å thick, with its lowest 50% of atoms held and Si outermost. In rev-vdW-DF2 it had the lowest surface energy of 37 endings of 9 low-index faces that aren't polar, each in its smallest cell, at chemical potentials midway between those of the film's equilibria with its two neighbouring solids. In rev-vdW-DF2's tests of this slab with Cl, CO and an adatom, a finer k-mesh than the energies' moved an energy of adsorption by up to 0.02 eV (1.4%), and more held layers by 0.11 eV (9.7%), where the percentages are of those energies' mean size.", "method": "Plane-wave PAW DFT in our DFT code. rev-vdW-DF2 made the structures and vibrations, from starts that learned potentials proposed, and r²SCAN+rVV10, optB88-vdW and RPBE are single points on those structures. optB88-vdW is close kin to rev-vdW-DF2, so their agreement shows little, and RPBE has no dispersion, so it binds large fragments too weakly. A star marks what is adsorbed. Each fragment is alone in its cell on a clean face, where a film that grows is crowded and rough. Energies are electronic, with no zero-point energy unless they say so. The slab is Pt48Si48, with its lowest 48 atoms held, in a cell of 1.58 nm² by 27.5 Å, with a dipole correction. Its k-mesh is 2×2 shifted for structures and 2×2 shifted for energies, which are extrapolated from a Gaussian smearing of 0.2 eV. Each energy had a search for lower electronic states. rev-vdW-DF2's also tested for a magnet, and the other methods have spin only where it found one. Wavenumbers are with the slab held still, so by the reduced mass the stretch of a bond to one of its atoms is too low, by up to about half where that atom is much the lighter. Reactants and products are each at their lowest found, and apart, from runs that aren't among those timed here. Atoms count as bonded within 1.22 times the sum of their covalent radii plus 0.1 Å, and hollows of different stacking aren't told apart.", "search": "The learned potential PET-MAD began 32 scans, and refined the lowest, which it also tried at 24 other places. Another learned potential climbed from 32 copies of the lowest tops. A second search began from a low pose of Pt(CH3C(O)CHC(CH2)O)(acac)* that DFT had relaxed. DFT tried 2 of the lowest paths, and a lower one may exist. Moves between sites and conformers are taken to be faster than the step. One calculator jumped between all these structures, which is the likely cause of any warning on its trajectory's energy.", "known_errors": ["Against 15 barriers of small molecules on Ru, Rh, Ir and NiAl, derived from measurements (three are those of functionals that match molecular beams, one of them RPBE), the mean absolute error was 0.41 eV (46% of the mean size) in rev-vdW-DF2, 0.50 (55%) in r²SCAN+rVV10, 0.35 (39%) in optB88-vdW and 0.16 (18%) in RPBE. On average rev-vdW-DF2 put the 7 from the gas 0.56 eV (77%) too low, the 5 splittings on the surface 0.29 eV (31%) too low and the 3 recombinations 0.28 eV (22%) too high. In rev-vdW-DF2, 29 differences between them of over 0.2 eV (0.87 on average) were 58% off, and 86% had the right sign. So rev-vdW-DF2 missed our pass mark (0.2 eV and 25%, with differences under 50% off and 85% right in sign). RPBE met it. Trends between faces are barely tested. No measured case had a halogen, a precursor or a large ligand, or was on Mo or a silicide.", "In all 26 whole reactions that were checked against tabulated enthalpies (of metal halides, carbonyls and RuO₄), all four methods put the way from the gaseous precursor to the film too far uphill, by a mean 1.6 to 1.9 eV a molecule (47% to 57% of the mean size). Their spread doesn't show this error, and how it's shared among the steps is unknown.", "A random 162 steps were searched again on PET-MAD alone, about three times as hard and from another seed. In rev-vdW-DF2 its top was over 0.1 eV lower (about 14% of a typical barrier) in 24, and that much higher in 11. Only 10 of the lower ones were converged saddles that lead to the products, and those were at most 0.5 eV lower.", "As a test of the program alone, VASP made r²SCAN+rVV10 single points on the same structures for 1099 steps of smaller fragments without spin. Its barriers differed from our DFT code's by a mean 0.004 eV (0.6% of their mean size), and by at most 0.03."], "outcome": "The top is a saddle that was converged on DFT's forces, with a negative curvature along its mode. DFT relaxations from its two sides gave the structures before and after it. Those could stop at 0.05 eV/Å, so either may be a shelf and no true minimum.", "top_above_the_reactants_eV": {"rev-vdW-DF2": 0.36, "r²SCAN+rVV10": 0.45, "optB88-vdW": 0.34, "RPBE": 0.29, "range": "0.16 eV, 44% of their mean size (0.11 eV without RPBE)"}, "reaction_energy_eV": {"rev-vdW-DF2": -1.25, "r²SCAN+rVV10": -1.36, "optB88-vdW": -1.12, "RPBE": -0.55, "range": "0.81 eV, 76% of their mean size (0.24 eV without RPBE)", "signs": "agree"}, "rates": {"about": "By transition-state theory, at kT/h over the highest in free energy of the top and the two sides, with no tunnelling, diffusion or count of equivalent paths. Where two fragments meet, a constant is per site, and is to be multiplied by both coverages. The adsorbate's atoms vibrate harmonically on a rigid slab, with imaginary modes and those under 50 cm⁻¹ raised to that, which understates the entropy of what is loosely bound.", "°C": [200, 300, 400], "forward": {"rev-vdW-DF2_zero_point_change_to_the_top_eV": -0.02, "rev-vdW-DF2_prefactor_over_the_top_at_300_°C_per_s": "9.6e+12", "log10_rate_constant_per_s": {"rev-vdW-DF2": [9.4, 10.1, 10.5], "r²SCAN+rVV10": [8.4, 9.3, 9.8], "optB88-vdW": [9.5, 10.2, 10.6], "RPBE": [10.1, 10.7, 11.0], "range": [1.7, 1.4, 1.2], "range_without_RPBE": [1.1, 0.9, 0.8]}}, "backward": {"rev-vdW-DF2_zero_point_change_to_the_top_eV": 0.03, "rev-vdW-DF2_prefactor_over_the_top_at_300_°C_per_s": "2.9e+14", "log10_rate_constant_per_s": {"rev-vdW-DF2": [-3.1, 0.1, 2.2], "r²SCAN+rVV10": [-5.2, -1.7, 0.8], "optB88-vdW": [-1.5, 1.3, 3.3], "RPBE": [5.1, 6.8, 8.0], "range": [10.3, 8.5, 7.2], "range_without_RPBE": [3.7, 3.0, 2.5]}}}, "in_rev-vdW-DF2": {"apart": {"Pt(CH3C(O)CHC(CH2)O)(acac)*": "Pt to 1 Pt and 1 Si; C to 1 Si; O to 1 Si (×2)", "Pt(acac)*": "Pt to 2 Pt and 1 Si; O to 1 Si (×2)", "CH3C(O)CHC(CH2)O*": "C to 1 Si; O to 1 Si (×2)"}, "along_the_path": {"before": {"eV_against_the_top_on_the_structures_mesh": -0.35, "parting_Pt1–O6_Å": 2.19, "bonded": "Pt to 1 Pt and 1 Si; C to 1 Si; O to 1 Si (×2)"}, "top": {"eV_against_the_top_on_the_structures_mesh": 0.0, "parting_Pt1–O6_Å": 2.56, "bonded": "Pt to 1 Pt and 1 Si; C to 1 Si; O to 1 Si (×2)"}, "after": {"eV_against_the_top_on_the_structures_mesh": -0.19, "parting_Pt1–O6_Å": 4.01, "bonded": "Pt to 4 Pt and 2 Si; C to 1 Si; O to 1 Si (×2)"}}, "at_the_top": {"bonds_to_the_slab_Å": {"Pt1–Si(s)": [2.22], "Pt1–Pt(s)": [2.71], "C2–Si(s)": [1.93], "O14–Si(s)": [1.69], "O20–Si(s)": [1.71]}, "own_bonds_Å": {"C2–C5": 1.51, "C5–O6": 1.25, "C5–C7": 1.46, "C7–C9": 1.36, "C9–C10": 1.49, "C9–O14": 1.36, "C15–C19": 1.49, "C19–O20": 1.34, "C19–C21": 1.37, "C21–C23": 1.43, "C23–C24": 1.5, "Pt1–O28": 2.1, "C23–O28": 1.27}, "bader_charge_e": -2.5, "bader_charges_e": {"Pt1": -0.3, "C2": -0.64, "C5": 0.9, "O6": -1.1, "C7": -0.02, "C9": 0.53, "C10": 0.02, "O14": -1.37, "C15": 0.03, "C19": 0.58, "O20": -1.35, "C21": -0.06, "C23": 0.81, "C24": 0.01, "O28": -1.04}, "work_function_eV": {"clean": 5.07, "with_it": 4.05}, "d_band_centre_of_the_bonded_atoms_when_clean_eV": -3.52, "largest_move_of_a_slab_atom_Å": 0.13, "wavenumbers_cm-1": "29i 10i 38 48 57 69 98 99 107 130 141 146 149 151 155 184 199 200 213 219 234 288 325 379 390 439 460 474 525 546 560 579 585 610 638 707 759 798 807 850 853 923 949 1000 1001 1001 1013 1014 1016 1043 1071 1146 1198 1249 1306 1307 1328 1346 1354 1363 1379 1404 1408 1413 1415 1428 1439 1487 1529 1566 1590 2902 2947 2948 2961 2962 2998 2999 3019 3028 3043 3058 3082 3091", "structure_Å": "Pt1 0.00 0.00 1.21; C2 0.40 -3.80 1.86; H3 0.37 -4.89 2.05; H4 1.30 -3.36 2.32; C5 -0.81 -3.09 2.41; O6 -0.71 -1.90 2.77; C7 -2.12 -3.73 2.60; H8 -2.81 -3.08 3.12; C9 -2.60 -4.96 2.26; C10 -3.97 -5.42 2.62; H11 -4.52 -4.67 3.21; H12 -4.55 -5.64 1.70; H13 -3.91 -6.36 3.18; O14 -1.88 -5.89 1.57; C15 4.56 1.99 3.93; H16 3.98 1.61 4.78; H17 4.96 2.99 4.18; H18 5.42 1.34 3.75; C19 3.76 2.08 2.67; O20 4.55 2.35 1.62; C21 2.41 1.89 2.50; H22 2.03 1.94 1.48; C23 1.39 1.55 3.44; C24 1.44 1.84 4.91; H25 0.41 1.94 5.29; H26 1.91 1.00 5.44; H27 2.01 2.75 5.14; O28 0.32 1.00 3.04; Pt(s) -0.23 -1.46 -1.05; Si(s) 1.79 -0.20 -0.08; Si(s) 0.54 -3.56 -0.04; Si(s) -1.83 -6.12 -0.10; Si(s) 4.30 2.40 -0.07"}}, "run_times": ["a search for a fragment's poses with the learned potential PET-MAD (124 atoms): 2,069 s on 16 vCPUs (Intel Xeon).", "a search for a step's saddles with the learned potential PET-MAD, 2 runs (124 atoms): 1,246 to 1,666 s each on 16 vCPUs (AMD EPYC, Intel Xeon).", "rev-vdW-DF2 search for a saddle and its ends in our DFT code, with the learned potential PET-MAD choosing the steps, 2 runs (124 atoms): 1,089 to 1,561 s each on 16 vCPUs (AMD EPYC, Intel Xeon).", "rev-vdW-DF2 relaxation of a slab in our DFT code (96 atoms): 43 s on 16 vCPUs (AMD EPYC).", "rev-vdW-DF2 single point on a slab in our DFT code, with a search for lower electronic states, 3 runs (96 to 124 atoms): 36 to 507 s each on 16 vCPUs (AMD EPYC, Intel Xeon).", "r²SCAN+rVV10 single point on a slab in our DFT code, with a search for lower electronic states, 2 runs (96 to 124 atoms): 139 to 248 s each on 16 vCPUs (AMD EPYC).", "optB88-vdW single point on a slab in our DFT code, with a search for lower electronic states, 2 runs (96 to 124 atoms): 39 to 173 s each on 16 vCPUs (AMD EPYC, Intel Xeon).", "RPBE single point on a slab in our DFT code, with a search for lower electronic states, 2 runs (96 to 124 atoms): 25 to 169 s each on 16 vCPUs (AMD EPYC, Intel Xeon).", "searches for saddles and their ends with a learned potential, and not DFT (124 atoms): 27 s on one shared H100.", "rev-vdW-DF2 force constants of an adsorbate by finite differences in our DFT code, 5 runs (124 atoms): 1,279 to 3,168 s each on 16 vCPUs (AMD EPYC, Intel Xeon)."]}